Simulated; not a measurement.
{"formula": "Ba4AsNI2", "space_group": "P2/m", "property": "effective masses", "method": {"name": "r²SCAN+rVV10 without spin–orbit coupling or phonons, as the bare bands' conductivity masses, averaged over each edge's carriers at 300 K", "program": "The DFT code and BoltzTraP2 26.3.1", "known_error": "We have no test on bands as narrow as its holes', whose masses depend strongly on the functional, and whose real carriers often hop as small polarons, while in our tests the electrons' masses of 12 semiconductors were 8% off HSE06's."}, "notes": ["A carrier's mass is the harmonic mean over directions.", "The distance to the next band is the least at one k-point, among the states within 0.1 eV of the edge.", "Spin–orbit coupling on its heavy atoms can change the masses markedly.", "The remaining notes are on the crystal's structure and ground state.", "The gap in r²SCAN+rVV10 is typically 20 to 30% too narrow, by our tests."], "values": {"electron_mass_mₑ": 0.51, "electron_masses_by_direction_mₑ": {"along b": 0.36, "at 2° from [101]": 0.38, "at 4° from [10−1]": 2.0}, "electron_density_of_states_mass_mₑ": 0.62, "effective_density_of_conduction_states_at_300_K_per_cm3": 1.2e+19, "conduction_bottom_at": "Γ", "distance_to_the_next_conduction_band_eV": 0.94, "hole_mass_mₑ": 4.6, "hole_masses_by_direction_mₑ": {"along b": 3.1, "at 5° from a": 4.1, "at 5° from the normal to the ab plane": 11}, "hole_density_of_states_mass_mₑ": 5.8, "effective_density_of_valence_states_at_300_K_per_cm3": 3.5e+20, "valence_top_at": "Γ", "distance_to_the_next_valence_band_eV": 0.0}, "structure": {"cell": {"a": 7.769, "b": 4.516, "c": 8.718, "beta": 107.93}, "sites": [["Ba", "2m", 0.2899, 0, 0.813], ["Ba", "2n", 0.2679, 0.5, 0.1885], ["As", "1a", 0, 0, 0], ["N", "1e", 0.5, 0.5, 0], ["I", "1f", 0, 0.5, 0.5], ["I", "1g", 0.5, 0, 0.5]], "relaxed_in": "r²SCAN+rVV10", "starting_structure": "a calculated one from the Alexandria database"}, "ground_state": {"method": "r²SCAN+rVV10", "program": "dft", "energy_above_hull_meV_per_atom": 60, "magnetic_order": "none"}, "run_times": {"this_property": ["r²SCAN+rVV10 single point with band energies (8 atoms, 32 k-points, bands at 56 k-points): 25 s on 4 vCPUs (Intel Xeon).", "r²SCAN+rVV10 single point with band energies, 5 runs (8 atoms, 32 k-points): from 5 s (bands at 103 k-points) to 25 s (bands at 320 k-points) on 16 vCPUs, summing to 82 s.", "BoltzTraP2, band interpolation and Boltzmann transport (8 atoms, 7 bands, 674 irreducible k-points): 34 s on 4 vCPUs (AMD EPYC).", "Together these used 26 vCPU-minutes."]}}